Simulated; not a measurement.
{"property": "capture of carriers at a defect's level", "host": "α-Al₂O₃", "formula": "Al2O3", "space_group": "R-3c", "defect": "F on a site of O next to an interstitial O", "symbol": "F_O–O_i", "level": "(0/-1)", "series": ["Capture at the levels of F_O–O_i in α-Al₂O₃", "Capture at the (0/-1) level of F_O in α-Al₂O₃, alone and with a neighbouring defect", "Capture at the (0/-1) level of O_i in α-Al₂O₃, alone and with a neighbouring defect"], "method": "Every value is calculated by DFT, and not measured, in our plane-wave PAW DFT code. Each is under its method's name: the screened hybrid HSE06; DD-r²SCAN, which is r²SCAN with a share of 1/ε∞ = 0.322 of unscreened exact exchange; the middle-range hybrid HISS; or plain r²SCAN, whose gap is too narrow. The cell has 190 sites, on r²SCAN's lattice, with one mean-value k-point and smooth cutoffs centred on 510 eV (HSE06 and HISS) and 570 eV (DD-r²SCAN and r²SCAN). Each charge's start came from a search of many sites, shapes and spins in r²SCAN and HSE06, on an earlier build. HSE06 relaxed those starts. To find two states that a downhill path joins, one charge's structure is then given the other charge and relaxed. Each method relaxed both states at those spins, and followed each along the line through the minima, with closed shells kept unpolarised. Lower electronic states were searched for at both minima's structures, and not at the other points. The points take a looser SCF tolerance than the default, which moved a test's energy by under 0.2 meV. Where the carrier leaves its orbital on the defect, the difference of the two curves is extended as a straight line. Levels have Kumagai and Oba's correction (Phys. Rev. B 89, 195205), and count from that method's own band edges. The ions beyond the cell are added, as a second vibration that a point charge displaces, to the relaxation energies, Huang–Rhys factors, light, barriers and cross-sections. Cross-sections follow Alkauskas, Yan and Van de Walle (Phys. Rev. B 90, 075202), on each method's anharmonic curves. All take HSE06's electron–phonon coupling with the bands within 26 meV of the edge, uncorrected for the cell's charge, and a point charge's Sommerfeld factor at HSE06's harmonic mean mass. That analysis is by our own code. There is no spin–orbit coupling, dispersion term, vibrational entropy or narrowing of the gap by vibrations.", "lab_check": {"result": "This kind missed most of the marks that were set before it was compared with measurements. Only its levels passed. The figures are HSE06's, mostly for Si, Ge and GaN, and no gate oxide or silicon nitride was checked.", "levels": "Passed in HSE06 and DD-r²SCAN, and missed in the other two. 55 of 57 were found, and missed by 0.13 eV on average (10% of the gap), and by up to 0.67. DD-r²SCAN's missed by 0.13, HISS's by 0.18 and r²SCAN's by 0.28. Differences within a host missed by 0.14 eV, which is 90% of their mean size, though those over 0.2 eV had the right sign in 93% of pairs. The only three in oxides (Ga₂O₃ and ZnO) were all about 0.4 eV too shallow (34 to 71% of their depth). HSE06's gaps of GaN and AlN are 8% too narrow, and the other hybrids' 5 to 16% too wide. Oxides' gaps may be further off.", "relaxation_energies": "Missed. 20 were too large by 0.17 eV on average (53% of the measured mean), as an offset and not a factor, and the other hybrids' were larger still. In GaN about 0.07 eV of that comes from how the measured ones are defined. Changes within a host were good to 28%, and those over 0.1 eV had the right sign in 96% of pairs. Ten phonon energies were 37% too low, largely as they leave out the ions beyond the cell.", "light": "Missed. All 16 energies were too low, by 0.45 eV on average (17%; DD-r²SCAN's missed by 12% and HISS's by 11%) and by up to 1.3 in ZnO, though changes over 0.2 eV within a host all had the right sign. Ten widths in GaN were within 11% on average, but their order was unreliable.", "cross_sections": "Missed badly. 30 of 44 got a value. The 16 that release under three times their relaxation energy were off by a median factor of 10, and by up to 10⁵. The other 14 were off by a median factor of about 6,000, and by up to 10¹⁰ or more, nearly all too low, as were all 7 at attractive centres.", "barriers": "Missed. The cross-sections' own had a value for only 11, which missed by 0.02 eV on average, or as much as their size. Of the 16 classical barriers on the curves, 8 were under 0.1 eV, and the rest were 0.12 to 2.3 eV. So a high barrier or a small cross-section here doesn't show that the real capture is slow."}, "known_error": "A random sample, of 69 levels of 25 defects, was repeated in HSE06 in a cell about twice as large, at one k-point. In gaps over 2 eV the levels moved by 0.3% of the gap on average, the relaxation energies by 1.5% of their mean and the barriers by 5% of theirs. In narrower gaps those were 1.3%, 7% and 27%, the last mostly in a few cases. Cross-sections typically moved under twofold, but at worst by over 10⁵ (in Ge). By the later, fuller set of those repeats, about one in nine distances between the minima, and one in seven Huang–Rhys factors, moved by 10% or more. Searching 26 crossings in all coordinates changed their barriers by about 20% of their mean, and lowered 5 by over 0.1 eV. In a small cell, VASP's HSE06 repeated 172 sums of the two relaxation energies to 0.3% of their mean in the wider gaps, and to 0.5% in the narrower. In one more it ended in another electronic state, and was 55% higher. A barrier that rests on an extended curve is rough. Searching 61 defects again, with three times the random moves, found a lower state at 7 of their 183 stable charges (4%).", "definitions": "Q is the mass-weighted distance along the straight line from the higher charge's minimum (x = 0) to the lower's (x = 1). A charge's relaxation energy is its energy at the other's structure above its own minimum. Its phonon energy is from the cell's curvature along Q about that minimum, and its Huang–Rhys factor counts the phonons in its relaxation. A barrier on the curves is the least classical energy at which the two states meet, with the carrier at its band's edge. Tunnelling or a crossing off the line can make a real activation energy far lower, and a repulsive centre's field adds to it. Marcus's is (released − λ)²/4λ, for the mean relaxation energy λ, where the two are within twofold. A capture is inverted if it releases more than the final charge's relaxation energy. Light's energies are vertical ones, between the level and that band's edge. They're given where they lie in the gap and both charges keep the carrier on the defect, and don't show that it glows. A width is at half height, for a Gaussian. It takes one vibration along the line for all those in the cell, and so is narrower than they would give wherever soft and stiff ones both take part. A cross-section is for direct capture by many phonons alone, into one final structure, and is the coefficient over √(3kT/m), with the density-of-states mass. It leaves out capture through excited or hydrogen-like states, other vibrations, Auger capture and light, so a real one can be far larger. The carrier is taken to be in its band, though many oxides trap holes by themselves. A host's atom between the sites, with an empty site beside it, has sometimes just swung aside by about 1 Å, with its bonds whole. A small v is a vacancy.", "notes_with_values_in_HSE06_unless_they_name_another_method": ["Some of these results are doubtful; see the notes after them."], "band_gap_eV": {"HSE06": 8.11, "DD-r²SCAN": 10.15, "HISS": 9.45, "r²SCAN": 7.15}, "level_above_valence_band_eV": {"HSE06": 2.05, "DD-r²SCAN": 3.14, "HISS": 2.58, "r²SCAN": 1.34}, "distance_between_the_minima_u½Å": {"HSE06": 4.34, "DD-r²SCAN": 4.49, "HISS": 4.43, "r²SCAN": 4.28}, "longest_move_of_an_atom_Å": {"HSE06": 0.69, "DD-r²SCAN": 0.72, "HISS": 0.71, "r²SCAN": 0.68}, "part_of_each_relaxation_energy_from_ions_beyond_the_cell_eV": 0.39, "states": [{"charge": 0, "net_spin_μB": 1, "structure_in_HSE06": "One F lies between the sites, with 1 Al at 1.70 Å and 1 O at 1.83 Å.", "relaxation_is_a_rough_one_from_an_extended_curve_in": "r²SCAN", "relaxation_energy_eV": {"HSE06": 1.86, "DD-r²SCAN": 2.4, "HISS": 2.34, "r²SCAN": 1.72}, "phonon_energy_meV": {"HSE06": 37, "DD-r²SCAN": 38, "HISS": 38, "r²SCAN": 36}, "Huang_Rhys_factor": {"HSE06": 43.0, "DD-r²SCAN": 56.0, "HISS": 55.0, "r²SCAN": 41.0}}, {"charge": -1, "net_spin_μB": 0, "structure_in_HSE06": "One F lies between the sites, with 2 Al at 1.79 Å and 6 O at 2.19 Å.", "relaxation_energy_eV": {"HSE06": 2.85, "DD-r²SCAN": 2.98, "HISS": 2.97, "r²SCAN": 2.74}, "phonon_energy_meV": {"HSE06": 49, "DD-r²SCAN": 50, "HISS": 50, "r²SCAN": 49}, "Huang_Rhys_factor": {"HSE06": 54.0, "DD-r²SCAN": 55.0, "HISS": 56.0, "r²SCAN": 51.0}}], "electron_capture": {"reaction": "F_O–O_i(0) + e⁻ → F_O–O_i(-1)", "centre": "neutral", "energy_released_eV": {"HSE06": 6.06, "DD-r²SCAN": 7.01, "HISS": 6.86, "r²SCAN": 5.81}, "barrier_on_the_curves_eV": {"DD-r²SCAN": "over 2.5", "HISS": "over 2.5"}, "Marcus's_barrier_eV": {"HSE06": 1.46, "DD-r²SCAN": 1.73, "HISS": 1.66, "r²SCAN": 1.43}, "emitted_light_eV": {"HSE06": 3.21, "DD-r²SCAN": 4.03, "HISS": 3.89, "r²SCAN": 3.07}, "its_width_at_0_K_eV": {"HSE06": 0.73, "DD-r²SCAN": 0.72, "HISS": 0.74, "r²SCAN": 0.72}, "absorbed_light_that_frees_the_carrier_eV": {"HSE06": 7.92, "DD-r²SCAN": 9.41, "HISS": 9.21}, "doubts_on_the_cross_section": "The coupling is that of one of several orbitals of nearly the same energy, so the carrier's own may differ.", "direct_multiphonon_cross_section_at_300_K_cm²": {"HSE06": "under 1e-24", "DD-r²SCAN": "under 1e-24", "HISS": "under 1e-24", "r²SCAN": "under 1e-24"}, "in_HSE06": {"coupling_eV_per_u½Å": 0.018, "coupling_taken_at": "F_O–O_i(-1)", "Sommerfeld_factor_at_300_K": 1.0}}, "hole_capture": {"reaction": "F_O–O_i(-1) + h⁺ → F_O–O_i(0)", "centre": "attractive", "energy_released_eV": {"HSE06": 2.05, "DD-r²SCAN": 3.14, "HISS": 2.58, "r²SCAN": 1.34}, "barrier_rests_on_an_extended_curve_in": "HSE06 and r²SCAN", "barrier_on_the_curves_eV": {"HSE06": 0.02, "DD-r²SCAN": "not found, as the level stops moving", "HISS": 0.03, "r²SCAN": 0.04}, "Marcus's_barrier_eV": {"HSE06": 0.01, "DD-r²SCAN": 0.02, "HISS": 0.0, "r²SCAN": 0.09}, "emitted_light_eV": {"HSE06": 0.19, "DD-r²SCAN": 0.74, "HISS": 0.24}, "its_width_at_0_K_eV": {"DD-r²SCAN": 0.52}, "absorbed_light_that_frees_the_carrier_eV": {"HSE06": 4.9, "DD-r²SCAN": 6.12, "HISS": 5.56, "r²SCAN": 4.08}, "direct_multiphonon_cross_section_at_300_K_cm²": {"HSE06": 1.3e-14, "HISS": 1.1e-14, "r²SCAN": 6.6e-15}, "its_range_among_the_hybrids_in_decades": 0.1, "in_HSE06": {"coupling_eV_per_u½Å": 0.0047, "coupling_taken_at": "F_O–O_i(0)", "Sommerfeld_factor_at_300_K": 15.0, "coefficient_at_300_K_cm³_per_s": 1.1e-07, "cross_section_cm²": {"150 K": 2.7e-14, "450 K": 9e-15}, "its_activation_energy_near_300_K_eV": -0.03}}, "agreement_between_methods": {"the_level_lies": {"in the gap's lower half": "HSE06, DD-r²SCAN, HISS and r²SCAN"}, "the_lower_barrier_on_the_curves_is": {"the hole's": "HSE06, HISS and r²SCAN"}, "the_electron's_capture_is": {"inverted": "HSE06, DD-r²SCAN, HISS and r²SCAN"}, "the_hole's_capture_is": {"inverted": "HSE06, DD-r²SCAN and HISS", "not inverted": "r²SCAN"}, "range_of_λ_among_the_hybrids_as_percent_of_its_mean": 13}, "atoms_in_HSE06": {"orbital_that_takes_the_carrier": "By Löwdin's projections at x = 0.5 and one k-point, which can make like atoms differ, it has 59% on O1 (mostly p), 22% on F1 (mostly p) and 6% on O9 (mostly p), and 1% on the half of the atoms that is furthest from the defect.", "bonds_and_near_distances_that_change_most_Å_from_0_to_-1": ["Al1–O1 2.616 → 1.932", "Al2–F1 2.442 → 1.794", "F1–O1 1.83 → 2.19", "Al1–O8 1.814 → 2.059", "Al3–O6 1.977 → 1.861", "Al1–O7 1.959 → 2.059", "Al1–F1 1.698 → 1.794"], "columns": "atom | place at x = 0, in Å from the defect's middle | move to x = 1, in Å | moments at x = 0 and 1, in μB | Bader charges likewise", "nearest_atoms": ["F1 | 0.00 0.00 0.00 | -0.26 0.41 0.49 | 0.23 0.00 | -0.75 -0.94", "Al1 | -0.41 0.63 -1.52 | 0.15 -0.21 0.23 | 0.00 0.00 | 2.59 2.60", "O1 | 0.91 -1.45 -0.65 | -0.17 0.33 -0.05 | 0.63 0.00 | -1.12 -1.71", "O2 | 0.49 2.08 -0.67 | 0.09 -0.03 -0.03 | 0.01 0.00 | -1.71 -1.71", "O3 | -2.09 0.39 -0.69 | 0.00 -0.07 -0.01 | 0.01 0.00 | -1.71 -1.71", "O4 | 1.47 0.51 1.64 | 0.11 0.00 0.04 | 0.00 0.00 | -1.71 -1.71", "O5 | -1.04 -1.15 1.66 | -0.05 -0.07 0.02 | 0.00 0.00 | -1.71 -1.71", "Al2 | -0.25 0.39 2.40 | -0.01 0.02 -0.11 | 0.00 0.00 | 2.59 2.60", "O6 | -1.18 1.78 1.56 | -0.08 0.17 0.13 | 0.00 0.00 | -1.72 -1.71", "O7 | -0.99 -0.81 -2.73 | 0.00 -0.05 -0.02 | 0.00 0.00 | -1.72 -1.72", "O8 | -1.01 1.76 -2.80 | 0.02 -0.08 0.06 | 0.00 0.00 | -1.73 -1.72", "O9 | 2.96 -2.29 -0.60 | -0.06 0.04 0.01 | 0.05 0.00 | -1.68 -1.72", "Al3 | -2.63 1.78 2.90 | -0.01 0.03 0.02 | 0.00 0.00 | 2.59 2.59"]}, "curves_in_HSE06": {"columns": "x | Q in u½Å | the cell's energy in eV above its own minimum, of F_O–O_i(0) | of F_O–O_i(-1). Brackets mark a point that the curve leaves out, as one charge's electrons are changing their state there or before it, and a dash one that wasn't obtained.", "points": ["-0.80 | -3.47 | 2.605 | 7.951", "-0.60 | -2.62 | 1.414 | 6.150", "-0.41 | -1.79 | 0.623 | 4.697", "-0.23 | -0.99 | 0.178 | 3.557", "0.00 | 0.00 | 0.000 | 2.458", "0.17 | 0.72 | 0.078 | 1.817", "0.33 | 1.45 | 0.285 | 1.276", "0.50 | 2.17 | 0.579 | 0.809", "0.67 | 2.90 | 0.917 | 0.414", "0.83 | 3.62 | 1.237 | 0.121", "1.00 | 4.34 | 1.465 | 0.000", "1.19 | 5.16 | (1.808) | 0.222", "1.30 | 5.64 | (2.205) | 0.639", "1.42 | 6.16 | (2.923) | 1.447", "1.53 | 6.65 | – | 2.654"]}, "host_crystal": {"primitive_cell_Å": ["-4.7596 0.0000 0.0000", "2.3798 -4.1219 0.0000", "-2.3798 1.3740 4.3321"], "supercell_matrix": [[-2, -3, -1], [0, 2, -1], [3, 0, -1]], "nearest_image_Å": 12.7, "means_over_directions_in_r²SCAN": {"optical_permittivity": 3.1, "static_permittivity": 10.1, "mean_longitudinal_optical_phonon_meV": 108}, "masses_of_one_band_and_valley_in_HSE06": {"electron": {"density_of_states": 0.38, "harmonic_mean": 0.38}, "hole": {"density_of_states": 2.1, "harmonic_mean": 0.9}}}, "notes_on_the_results": {"notes_with_values_in_HSE06_unless_they_name_another_method": ["In F_O–O_i(0), F has left its site.", "F_O–O_i(0) is never the lowest charge if another defect of the same atoms counts at -1 (a negative U), by at least 0.61 eV: +1 and -1 are equal at 2.66 eV from the valence band's edge.", "In F_O–O_i(-1), F has left its site.", "In HSE06, DD-r²SCAN, HISS and r²SCAN an atom moves by over 0.6 Å, so one straight vibration describes the change only roughly.", "In DD-r²SCAN the level stops moving along the line before it reaches the valence band. An excited state, which an extended curve may follow, or other motions could still take it there, so this doesn't show that holes are captured slowly.", "In DD-r²SCAN the carrier moves to other atoms on the way to the valence band, and the curves follow it. Its first orbital might still reach the band.", "In HISS the carrier moves to other atoms on the way to the valence band, and the curves follow it. Its first orbital might give a lower barrier."]}, "run_times": ["HSE06 relaxation and search for lower electronic states in our DFT code, 3 runs (191 atoms): 20 to 21 s each on one H100.", "HSE06 in our DFT code: both charges' relaxations, the points of both curves, and the searches for lower electronic states (191 atoms): 215 s on one H100.", "HSE06 relaxation of the perfect supercell, and band edges in the primitive cell, in our DFT code (190 atoms): 22 s on one H200.", "HSE06 electron–phonon couplings with the band edges in our DFT code (191 atoms): 108 s on one H100.", "DD-r²SCAN in our DFT code: both charges' relaxations, the points of both curves, and the searches for lower electronic states (191 atoms): 255 s on one H100.", "DD-r²SCAN relaxation of the perfect supercell, and band edges in the primitive cell, in our DFT code (190 atoms): 15 s on one H100.", "HISS in our DFT code: both charges' relaxations, the points of both curves, and the searches for lower electronic states (191 atoms): 250 s on one H100.", "HISS relaxation of the perfect supercell, and band edges in the primitive cell, in our DFT code (190 atoms): 28 s on one H200.", "r²SCAN in our DFT code: both charges' relaxations, the points of both curves, and the searches for lower electronic states (191 atoms): 737 s on 32 vCPUs (Intel Xeon 6975P-C).", "r²SCAN relaxation of the perfect supercell, and band edges in the primitive cell, in our DFT code (190 atoms): 20 s on 32 vCPUs (Intel Xeon)."]}